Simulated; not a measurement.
{"formula": "Sc2Ru3Sn", "space_group": "P-3m1", "property": "relaxed structure and formation energy", "method": {"name": "r²SCAN", "program": "dft", "known_error": "On alloys and other crystals with few anions or none in our tests, it missed measured formation enthalpies by 0.05 eV per atom and volumes by 1.5% on average. Its competing phases and elements may have used any of our builds. Put on one zero, their energies agreed within 0.13 meV per atom in nine of ten, but about one magnetic run in fifty ended in another state."}, "notes": ["A learned potential took the relaxation's first steps, and DFT finished it. No distortion of lower symmetry was looked for, except any that an order of spins or orbitals brings, so the crystal may be unstable against one.", "The values with spin–orbit coupling rest on a further run, with no atom moved. All the others leave it out.", "The hull is built from a list of measured and predicted phases of these elements, in the same method. Most of those were relaxed by a learned potential and then loosely by DFT, which in a few left the potential's cell as it was.", "In our tests the cohesive energies of 22 transition metals missed by 0.4 eV per atom on average, and a compound carries its elements' errors in proportion.", "The states at the Fermi level are averaged over about 0.1 eV.", "A label such as Ru1 counts that element's sites, in the structure's order.", "The formation energy is relative to hcp Sc (ferromagnetic in r²SCAN, unlike the real metal; the moments lower that metal by about 40 meV per Sc atom), hcp Ru and grey Sn.", "Our list of phases has no other structure of this formula, so none was compared.", "r²SCAN puts grey tin, the reference for Sn, about 0.1 eV per atom too far below white tin, the metal (against the real difference in Mehl et al., arXiv:2010.07168). So a metal's formation energy can be about 0.1 eV too high for each Sn atom, as our fit to measured intermetallics also finds, with a wide scatter. That changes its energy above the hull only where elemental Sn is a competing phase."], "values": {"formation_energy_eV_per_atom": -0.555, "energy_above_hull_meV_per_atom": 0, "cohesive_energy_eV_per_atom": 5.59, "band_gap_eV": 0.0, "states_at_fermi_level_per_eV_per_atom": 0.67, "unenhanced_sommerfeld_coefficient_mJ_per_K2_per_mol_of_atoms": 1.57, "density_g_per_cm3": 8.73, "volume_Å3_per_atom": 16.23, "magnetic_order": "none", "formation_energy_with_spin_orbit_eV_per_atom": -0.552, "band_gap_with_spin_orbit_eV": 0.0, "states_at_fermi_level_with_spin_orbit_per_eV_per_atom": 0.69, "dimensions_of_bonding": 3, "is_polar": false, "nearest_neighbours_Å": {"Sc–Ru": 2.7, "Ru–Sn": 2.72}, "neighbours": {"Sc": "8 Ru at 2.70 to 2.78 Å, 3 Sn at 3.18 Å and 3 Sc at 3.21 Å", "Ru1": "2 Sn at 2.72 Å, 6 Sc at 2.78 Å and 6 Ru at 3.19 Å", "Ru2": "5 Sc (1 at 2.70, 1 at 2.73 and 3 at 2.77 Å), 3 Sn at 2.78 Å and 6 Ru (3 at 3.19 and 3 at 3.20 Å)", "Sn": "8 Ru (2 at 2.72 and 6 at 2.78 Å) and 6 Sc at 3.18 Å"}, "lowest_mixture_of_other_formulas": [{"formula": "Sc3Ru4Sn", "space_group": "R-3m", "share_of_atoms": 0.667, "formation_energy_eV_per_atom": -0.547, "structure_is_from": "Alexandria"}, {"formula": "ScRu2Sn", "space_group": "Fm-3m", "share_of_atoms": 0.333, "formation_energy_eV_per_atom": -0.535, "structure_is_from": "the Materials Project"}], "energy_above_that_mixture_meV_per_atom": -12}, "structure": {"cell": {"a": 4.55, "c": 5.432}, "sites": [["Sc", "2d", "1/3", "2/3", 0.1696], ["Ru", "1a", 0, 0, 0], ["Ru", "2d", "1/3", "2/3", 0.6676], ["Sn", "1b", 0, 0, 0.5]], "relaxed_in": "r²SCAN", "before_relaxation": {"source": "a guess, made by putting other elements into another crystal's structure, and relaxing or resizing it with learned potentials", "space_group": "P-3m1", "cell": {"a": 4.532, "c": 5.476}, "sites": [["Sc", "2d", "1/3", "2/3", 0.1663], ["Ru", "1a", 0, 0, 0], ["Ru", "2d", "1/3", "2/3", 0.6635], ["Sn", "1b", 0, 0, 0.5]]}}, "notes_on_the_results": {"notes": ["The relaxed crystal is itself among the listed phases, one built by analogy with a form of PaSc₂Ru₃.", "No lower state came from starting with parallel or opposed spins."]}, "run_times": {"relaxation_and_ground_state": ["The learned potential PET-MAD, first guess at the structure, which DFT may not use (6 atoms): 14 s on 4 vCPUs (AMD EPYC).", "r²SCAN single point, 13 runs: from 6 s (6 atoms, 448 k-points, light settings) to 29 s (12 atoms, 243 k-points, spin-polarised, light settings) on 4 vCPUs (AMD EPYC), summing to 2.9 min.", "r²SCAN single point (12 atoms, 256 k-points, spin-polarised, light settings): 17 s on 16 vCPUs (AMD EPYC).", "r²SCAN relaxation (6 atoms, 448 k-points, 5 steps): 14 s on 4 vCPUs (AMD EPYC).", "r²SCAN single point with band energies (6 atoms, 525 k-points, bands at 231 k-points): 20 s on 4 vCPUs (AMD EPYC).", "r²SCAN single point with density of states (6 atoms, 243 k-points, 1,944-point k-mesh for the density of states): 12 s on 4 vCPUs (AMD EPYC).", "r²SCAN+SOC single point with density of states (6 atoms, 243 k-points, 1,944-point k-mesh for the density of states): 14 s on 16 vCPUs (AMD EPYC).", "Together these used 24 vCPU-minutes."]}}